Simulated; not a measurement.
{"formula": "Ba2CaSi2O6", "space_group": "R-3m", "property": "electronic permittivity and Born charges", "method": {"name": "HSE06 perturbation theory, with the ions held, on the structure from r²SCAN", "program": "dft", "known_error": "In our tests of HSE06 on 19 crystals without moments, the electronic permittivity was typically 2% from the measured one, and at worst 35% too low."}, "notes": ["The indices and the reflectance, at normal incidence, hold well below the gap and above the vibrations, and the polarisability is by Clausius and Mossotti's relation.", "Tensors have x along a and y in the plane of a and b, and a Born tensor is that of the atom at its site's listed position, with a row for each direction of the field.", "The remaining notes are on the crystal's structure and ground state.", "The gap in r²SCAN is typically 20 to 30% too narrow, by our tests."], "caution": "Some of these results are doubtful; see the notes after them.", "structure": {"cell": {"a": 5.89, "c": 18.088}, "sites": [["Ba", "6c", 0, 0, 0.2546], ["Ca", "3a", 0, 0, 0], ["Si", "6c", 0, 0, 0.4367], ["O", "18h", 0.15, 0.85, 0.5948]], "relaxed_in": "r²SCAN", "starting_structure": "a calculated one from the Alexandria database"}, "values": {"electronic_permittivity": 3.12, "refractive_index": 1.77, "principal_refractive_indices": [1.766, 1.766, 1.766], "birefringence": 0.0, "reflectance_below_the_gap": 0.077, "electronic_polarisability_Å3_per_formula_unit": 17.9, "electronic_permittivity_tensor": [[3.12, 0, 0], [0, 3.12, 0], [0, 0, 3.12]], "born_charges_e": [{"site": "Ba", "mean": 2.67, "tensor": [[2.83, 0, 0], [0, 2.83, 0], [0, 0, 2.36]]}, {"site": "Ca", "mean": 2.58, "tensor": [[2.74, 0, 0], [0, 2.74, 0], [0, 0, 2.26]]}, {"site": "Si", "mean": 2.17, "tensor": [[2.15, 0, 0], [0, 2.15, 0], [0, 0, 2.21]]}, {"site": "O", "mean": -2.04, "tensor": [[-2.27, 0.27, -0.54], [0.27, -1.96, 0.31], [-0.46, 0.27, -1.9]]}]}, "ground_state": {"method": "r²SCAN", "program": "dft", "energy_above_hull_meV_per_atom": 108, "magnetic_order": "none"}, "notes_on_the_results": {"notes": ["The structure's stability wasn't tested in HSE06. In r²SCAN a vibration at Γ is imaginary, at 103i cm⁻¹."]}, "run_times": {"this_property": ["HSE06 single point (11 atoms, 16 k-points): 9 s on 16 vCPUs (Intel Xeon).", "HSE06 DFPT permittivity and Born charges with their ground state (11 atoms, 16 k-points, further k-points of its own for the field's response): 19 s on 16 vCPUs (AMD EPYC).", "Together these used 7.5 vCPU-minutes."]}}